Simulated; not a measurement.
{"formula": "BaRhV2O8", "space_group": "P-3", "property": "magnetic ground state among collinear orders", "method": {"name": "r²SCAN", "program": "dft", "known_error": "On insulators without a U in our tests, it told rightly whether a magnet has a net moment or is an antiferromagnet in 124 of 135, missed measured ordered moments by 0.4 μB on average, and gave an order to 9 of 22 that really have none. Its competing phases and elements may have used any of our builds. Put on one zero, their energies agreed within 0.13 meV per atom in nine of ten, but about one magnetic run in fifty ended in another state."}, "notes": ["The moments are spins alone, and a site's is that within a sphere whose radius is about 0.4 of its atom's shortest bond. That holds only a third to three quarters of a 4d or 5d ion's spin.", "A label such as O1 counts that element's sites, in the structure's order."], "caution": "Some of these results are doubtful; see the notes after them.", "values": {"magnetic_order": "antiferromagnetic", "kind_of_order_is_decided_in_this_method": false, "net_moment_μB_per_formula_unit": 0.0, "site_moments_μB": {"Rh": [0.51, -0.51], "O1": [0.03, -0.03], "O2": [0.04, -0.04]}, "list_of_orders": [{"order": "the ground state's order (spins opposed in none of the Rh–Rh pairs at 5.22 Å and all at 7.32 Å)", "energy_meV_per_magnetic_atom": -0.8}, {"order": "parallel spins", "energy_meV_per_magnetic_atom": 0}, {"order": "spins opposed in 2/3 of the Rh–Rh pairs at 5.22 Å and all at 7.32 Å", "energy_meV_per_magnetic_atom": 3.5}, {"order": "spins opposed in 2/3 of the Rh–Rh pairs at 5.22 Å and half at 7.32 Å", "energy_meV_per_magnetic_atom": 3.8}]}, "structure": {"cell": {"a": 5.223, "c": 7.322}, "sites": [["Ba", "1a", 0, 0, 0], ["Rh", "1b", 0, 0, 0.5], ["V", "2d", "1/3", "2/3", 0.2743], ["O", "2d", "1/3", "2/3", 0.0485], ["O", "6g", 0.0521, 0.3186, 0.3365]], "relaxed_in": "r²SCAN", "starting_structure": "a calculated one from the Alexandria database"}, "ground_state": {"method": "r²SCAN", "program": "dft", "energy_above_hull_meV_per_atom": 66}, "notes_on_the_results": {"notes": ["By their coarse meshes of k-points, the list's energies can be several meV off.", "The magnetic order is undecided, since the lowest states are too close to rank with confidence. One of them has a net moment of 1.0 μB per formula unit, and the values are for another. Spins are parallel out to 5.22 Å, and opposed in all of the Rh–Rh pairs at 7.32 Å and in all at 8.99 Å. The spins form alternating (001) layers, 7.3 Å apart.", "This is the lowest state found from six collinear starts. The list's distances and energies, per Rh, are from rougher runs with fewer k-points, on the structure relaxed from parallel spins. With the full k-points, and relaxed only where that promised a gain, this state lies 0.8 meV per Rh below parallel spins. Relaxing this order promised next to no gain, so its structure is the one to which the parallel start relaxed. The gap depends on the order: in r²SCAN and on the same k-points, another state, with a net moment of 1.0 μB per formula unit, has a gap that is 0.07 eV narrower. The list leaves out further states, from +4.0 up.", "Without a U, the gap in r²SCAN of a compound with moments on an open d shell can be several times too narrow.", "The ground state leaves out spin–orbit coupling, which is strong on Rh, and can change or remove the moments, and with them the order and any gap."]}}